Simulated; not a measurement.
{"formula": "Sc5Pt4Al", "space_group": "P4/mmm", "property": "orbital make-up of the electronic states", "method": {"name": "r²SCAN, with Löwdin's projections of the states", "program": "our DFT code", "known_error": "In our tests on 61 crystals, our DFT code and VASP agreed within 0.05 eV on a centre and 1 point on a share nine times in ten, but another choice of orbitals often changes a share by 10 to 60% of itself, and typically moves a centre by 0.1 eV, or by 0.3 for an early metal's d and 0.7 for a metal's p."}, "notes": ["Our DFT code projects the states on free atoms' orbitals, made orthogonal by Löwdin's method, and our own script averages over energy, so counts and shares are approximate.", "A shell's centre is the mean energy of the middle 80% of its filled states, over all its element's atoms, and its marks are the means around their 10% and 90% points. Its count includes its share of the bonds, so a formally empty shell has one too.", "Energies are from the Fermi level, and states are counted down to −12 eV, or −17 for Sc 3d and Al 3p. A shell may have gaps between its marks, so its centre is a mean and needn't be a level. Weight in a distant band can pull a mark far out, and the centre too.", "Densities of states are of both spins, and are converged to about 5%, except beside narrow peaks and in dips. Those at the Fermi level are averaged over about 0.1 eV, so beside a steep edge they take in its tail.", "The rest of the states lies in shells that aren't named, such as most elements' outer s, or in no orbital, as between the atoms. Most metals' empty p shells aren't projected on, so their neighbours' counts and shares take in part of that weight.", "The d shell of Sc is wide enough to take in part of the neighbours' states, so its weight in the filled states and at the Fermi level can be too high.", "These states are calculated without spin–orbit coupling, which would split Pt 5d."], "values": {"filled_shells": {"Sc 3d": {"electrons_per_atom": 1.8, "centre_eV": -2.83, "lower_mark_eV": -5.2, "upper_mark_eV": -0.4}, "Pt 5d": {"electrons_per_atom": 9.0, "centre_eV": -3.8, "lower_mark_eV": -4.9, "upper_mark_eV": -2.3}, "Al 3p": {"electrons_per_atom": 2.5, "centre_eV": -2.6, "lower_mark_eV": -5.8, "upper_mark_eV": -0.6}}, "states_at_the_fermi_level_per_eV_per_atom": 0.55, "mean_states_per_eV_per_atom_in_ranges_from_the_fermi_level": {"−1.5 to 0 eV": 0.45, "−0.3 to 0 eV": 0.59, "0 to 0.3 eV": 0.52, "0 to 1.5 eV": 1.01}, "shares_at_the_fermi_level_percent": {"Sc 3d": 52, "Pt 5d": 20, "Al 3p": 5, "the rest": 24}, "states_at_the_fermi_level_per_eV_per_atom_of_its_element": {"Sc 3d": 0.57, "Pt 5d": 0.27, "Al 3p": 0.28}}, "structure": {"cell": {"a": 3.302, "c": 16.553}, "sites": [["Sc", "1a", 0, 0, 0], ["Sc", "2g", 0, 0, 0.1979], ["Sc", "2g", 0, 0, 0.3928], ["Pt", "2h", 0.5, 0.5, 0.1005], ["Pt", "2h", 0.5, 0.5, 0.301], ["Al", "1d", 0.5, 0.5, 0.5]], "relaxed_in": "r²SCAN", "starting_structure": "a calculated one from the Alexandria database"}, "ground_state": {"method": "r²SCAN", "program": "our DFT code", "energy_above_hull_meV_per_atom": 73, "magnetic_order": "none"}, "notes_on_the_results": {"notes": ["Within 1.5 eV of the Fermi level the density of states, per eV and atom and averaged over about 0.1 eV, is highest (1.73) at +1.30 eV. Within 1.5 eV of the Fermi level it is lowest (0.31) at −1.15 eV."]}, "run_times": {"this_property": ["Our DFT code, r²SCAN single point with density of states (10 atoms, 363 k-points, 1,600-point k-mesh for the density of states): 16 s on 16 vCPUs (AMD EPYC)."]}}